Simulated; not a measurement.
{"material": "amorphous SiO₂/largely crystalline HfO₂ with an oxide layer of Zr, at 3.6×10¹⁴ cations/cm²", "family": "thinner and thicker dipole layers between amorphous silica and largely crystalline hafnia", "design": {"dopant": "Zr", "codopant": null, "share": 50, "cations": 4}, "added_cations_1e14_per_cm2": {"Zr": 3.63}, "method": "Learned potentials made this structure. NEP89 quenched the two films, and PET-MAD relaxed them, and then, with every mass set to 25 u, melted the middle of the stack at 5000 K, held it at 3200 K for 4.5 ps, cooled it to 1400 K in 9 ps and then to 100 K, and relaxed it. r²SCAN at 500 eV (PAW, Γ point, dipole correction) then relaxed it for up to 12 steps, towards 0.12 eV/Å. Atoms tagged 0 stayed where the potentials put them, and those tagged 2 moved as one body. The undoped stacks' and crystalline oxides' values were calculated beforehand in the DFT code, with the same PAW files. A threshold shift is the vacuum step of a blank, which is the same stack with a layer of HfO₂, less this stack's. The blank's layer has as many cations as this one. What HSE06 adds to the blank is taken from a blank with eight. No cell was tested for whether bonds still join the silica to the hafnia.", "check_against_measurements": "At this dose the method failed its check. With La, Al and Y, mean shifts from the blank were 0.165 V off, where predicting no shift gives 0.166, though the three came out in the measured order. From the stack with no layer, which wasn't the check's zero, they were 0.05 V off. The measured values were interpolated or scaled from other doses, and the other elements and quantities are unchecked at this one. No measured shift was compared for Zr.", "limits": "There is no silicon channel, gate metal or fixed charge, and the layer was put at the interface by hand. The potentials have no explicit long-range electrostatics. PET-MAD's energies favour large dipoles more than r²SCAN's do, so it probably exaggerates differences between layers. The slab's free faces can set its gap. The melt's height is fixed by an assumed volume for each oxide, which the added thickness mostly repeats.", "note": "This is one small glass. Its step scatters from glass to glass by 0.6 to 1.2 V, depending on the layer, so only the mean of many is a prediction. A state's shares are as the DFT code divides it among the atoms, and another division would give other shares.", "zero_of_the_shifts": "The blank only adds HfO₂ to HfO₂, which should shift nothing, yet its vacuum step lies 0.21 ± 0.05 V from that of the stack with no layer, for an unknown cause. So the zero of these shifts is unsure by about that much, and those from the blank were mostly more negative than the measured ones. This layer's mean shift is negative from the blank and positive from the stack with no layer, so the calculation doesn't show which way it moves a threshold.", "threshold_shift_of_all_cells_V": {"mean": -0.005, "standard_error": 0.066, "cells": 126, "mean_from_the_stack_with_no_layer": 0.207}, "r2SCAN": {"vacuum_step_hafnia_less_silica_eV": -1.745, "slab_gap_eV": 4.503, "highest_filled_state_shares": {"O": 0.96, "Si": 0.01, "Hf": 0.01, "Zr": 0.02}, "lowest_empty_state_shares": {"O": 0.39, "Si": 0.0, "Hf": 0.6, "Zr": 0.0}, "threshold_shift_V": -0.047, "largest_force_left_eV_per_angstrom": 0.057, "dopants": {"Zr": {"effective_coordination_number": 4.25, "oxygen_bond_angstrom": 2.02, "share_of_its_oxygens_on_Si": 0.59, "share_of_its_oxygens_on_Hf": 0.53}}, "Si_O_Si_bridges": 42, "oxygens_on_one_Si": 12, "O_O_bonds": 0}, "structure_from_the_learned_potentials": {"cell_angstrom": [10.5, 10.5, 28.0], "elements": "O Si O O O O O O O O O O O Si Si Si O O Si Si O O O O Si Si O Si Si O Si O Si O O O O Si O Si Si O O O Si O O O O O Si O O O O O O O Si O Si O Si O O Si Si Si Si O O O O Hf O O O Hf O O O Hf O O Hf O O Hf Hf O O Hf O O O O Hf O O O O Hf Hf O Hf O Hf Hf O Hf O O O Hf O O Hf O O Hf O O O Hf Hf O Hf O O O O Hf Hf O O Hf O O O O O Hf O O Zr O O Zr Zr O Zr O O O O O", "tags": "100110001110111100110010000011100110110001111101011010011110000111001100121121222111221122211111122121222221211212221121221121112212211221112221111111111111", "positions_angstrom": [[10.477, 7.779, 12.38], [8.002, 7.991, 6.201], [7.133, 3.147, 7.572], [7.906, 6.616, 9.66], [3.428, 5.772, 11.261], [8.863, 3.274, 5.664], [6.727, 7.056, 5.814], [1.797, 2.548, 8.651], [9.169, 7.063, 16.908], [7.089, 1.554, 15.311], [1.569, 7.414, 10.36], [3.029, 1.208, 6.737], [0.974, 10.005, 11.318], [7.662, 0.013, 11.25], [10.494, 2.928, 13.901], [2.148, 7.97, 14.525], [7.755, 9.486, 5.54], [6.931, 1.698, 5.315], [4.94, 5.833, 11.846], [4.233, 8.733, 12.511], [6.109, 5.636, 7.947], [7.339, 0.576, 7.676], [10.164, 2.861, 10.436], [2.779, 5.827, 8.553], [5.842, 5.8, 6.36], [6.678, 1.872, 8.442], [9.803, 2.257, 8.12], [6.895, 0.259, 6.117], [5.05, 9.272, 9.675], [1.409, 4.625, 10.335], [2.092, 4.827, 14.95], [10.271, 7.116, 8.332], [10.006, 3.238, 6.802], [2.306, 0.579, 13.369], [7.059, 1.102, 12.296], [5.298, 10.439, 6.119], [5.847, 5.475, 10.547], [9.113, 1.974, 9.621], [10.113, 4.796, 7.247], [2.876, 5.554, 6.953], [8.895, 7.682, 8.991], [7.491, 2.309, 9.764], [7.711, 8.985, 15.078], [6.458, 10.028, 10.18], [0.485, 8.463, 11.017], [0.082, 1.712, 12.806], [8.03, 8.326, 7.786], [5.55, 4.824, 12.942], [1.516, 6.285, 6.368], [8.094, 9.414, 12.459], [1.337, 0.893, 12.118], [4.183, 9.732, 8.285], [8.959, 0.517, 10.36], [0.881, 2.665, 6.152], [4.234, 6.1, 6.23], [9.61, 8.586, 10.118], [5.112, 7.352, 12.419], [4.075, 9.302, 10.972], [2.294, 5.965, 10.114], [3.01, 3.944, 6.76], [10.464, 6.344, 6.908], [6.355, 4.455, 5.545], [4.367, 0.51, 7.323], [0.56, 8.293, 14.975], [2.009, 2.001, 11.122], [6.329, 6.391, 9.342], [2.219, 2.569, 7.071], [7.271, 3.165, 5.959], [1.26, 3.037, 10.111], [5.482, 7.764, 9.311], [9.401, 7.14, 5.902], [5.075, 1.674, 8.225], [5.939, 9.588, 17.424], [9.129, 9.95, 22.257], [3.951, 7.11, 19.02], [0.446, 9.784, 19.001], [5.628, 8.487, 20.863], [9.088, 5.67, 18.438], [2.129, 0.71, 20.677], [2.129, 3.235, 20.865], [7.379, 0.744, 22.632], [7.399, 8.219, 16.962], [3.427, 3.911, 15.065], [9.236, 1.8, 17.089], [7.378, 7.368, 21.153], [3.877, 5.994, 22.624], [4.057, 1.184, 15.923], [3.899, 3.061, 16.799], [2.129, 9.952, 22.258], [3.88, 8.802, 22.684], [9.127, 0.704, 20.674], [5.466, 0.746, 18.543], [7.396, 1.398, 18.985], [8.181, 6.396, 13.797], [0.376, 1.902, 19.025], [7.377, 7.144, 18.925], [7.522, 2.932, 16.769], [3.879, 0.744, 22.628], [2.129, 8.485, 20.866], [3.698, 9.879, 18.512], [5.629, 5.961, 20.672], [2.075, 5.813, 18.478], [3.878, 2.119, 21.158], [9.128, 3.23, 20.868], [5.629, 4.703, 22.254], [7.376, 3.554, 22.683], [3.877, 7.37, 21.155], [0.287, 3.152, 17.256], [7.378, 8.802, 22.68], [4.032, 8.356, 17.279], [3.81, 1.851, 19.065], [0.38, 3.551, 22.683], [9.168, 4.307, 16.884], [5.63, 9.953, 22.257], [9.13, 8.481, 20.865], [0.376, 5.992, 22.633], [9.273, 0.562, 18.638], [5.616, 7.03, 16.925], [9.132, 5.954, 20.672], [2.055, 0.578, 18.604], [2.123, 5.958, 20.674], [3.879, 3.553, 22.683], [0.418, 4.593, 18.76], [0.268, 8.456, 17.392], [0.378, 7.365, 21.158], [2.423, 6.373, 14.63], [5.673, 5.768, 18.562], [3.16, 8.891, 15.478], [0.379, 8.801, 22.685], [7.378, 5.995, 22.624], [1.336, 10.209, 16.809], [2.128, 4.702, 22.256], [7.378, 2.117, 21.158], [0.291, 7.092, 18.98], [3.902, 4.714, 18.102], [0.379, 2.116, 21.157], [5.628, 3.236, 20.863], [0.603, 2.227, 15.265], [8.974, 3.476, 13.907], [8.867, 9.477, 17.547], [5.631, 0.71, 20.676], [9.129, 4.702, 22.257], [0.376, 0.742, 22.629], [6.659, 4.372, 15.668], [9.133, 8.063, 13.751], [1.541, 4.774, 16.526], [5.688, 2.487, 17.493], [6.778, 0.109, 14.023], [7.309, 4.638, 13.894], [2.724, 8.375, 13.046], [2.274, 0.73, 15.335], [2.122, 7.442, 17.295], [2.136, 2.151, 17.202], [5.07, 9.744, 13.458], [1.017, 4.246, 13.851], [7.263, 4.556, 18.498]]}, "structure_after_r2SCAN": {"cell_angstrom": [10.5, 10.5, 28.0], "elements": "O Si O O O O O O O O O O O Si Si Si O O Si Si O O O O Si Si O Si Si O Si O Si O O O O Si O Si Si O O O Si O O O O O Si O O O O O O O Si O Si O Si O O Si Si Si Si O O O O Hf O O O Hf O O O Hf O O Hf O O Hf Hf O O Hf O O O O Hf O O O O Hf Hf O Hf O Hf Hf O Hf O O O Hf O O Hf O O Hf O O O Hf Hf O Hf O O O O Hf Hf O O Hf O O O O O Hf O O Zr O O Zr Zr O Zr O O O O O", "tags": "100110001110111100110010000011100110110001111101011010011110000111001100121121222111221122211111122121222221211212221121221121112212211221112221111111111111", "positions_angstrom": [[10.387, 7.716, 12.293], [8.002, 7.991, 6.201], [7.133, 3.147, 7.572], [7.9, 6.627, 9.676], [3.376, 5.699, 11.201], [8.863, 3.274, 5.664], [6.727, 7.056, 5.814], [1.797, 2.548, 8.651], [8.813, 6.761, 16.755], [6.741, 1.278, 15.252], [1.534, 7.368, 10.322], [3.029, 1.208, 6.737], [1.03, 9.926, 11.218], [7.592, -0.053, 11.195], [10.294, 2.641, 13.786], [1.916, 7.673, 14.417], [7.755, 9.486, 5.54], [6.931, 1.698, 5.315], [4.866, 5.727, 11.796], [4.081, 8.564, 12.479], [6.109, 5.636, 7.947], [7.339, 0.576, 7.676], [10.142, 2.818, 10.448], [2.779, 5.827, 8.553], [5.842, 5.8, 6.36], [6.678, 1.872, 8.442], [9.803, 2.257, 8.12], [6.895, 0.259, 6.117], [4.995, 9.222, 9.666], [1.337, 4.6, 10.303], [1.852, 4.528, 14.87], [10.271, 7.116, 8.332], [10.006, 3.238, 6.802], [2.236, 0.459, 13.342], [6.943, 0.986, 12.265], [5.298, 10.439, 6.119], [5.855, 5.438, 10.544], [9.092, 1.951, 9.611], [10.113, 4.796, 7.247], [2.876, 5.554, 6.953], [8.895, 7.682, 8.991], [7.479, 2.323, 9.767], [7.476, 8.681, 14.923], [6.388, 10.003, 10.124], [0.464, 8.417, 10.965], [-0.031, 1.462, 12.677], [8.03, 8.326, 7.786], [5.345, 4.625, 12.852], [1.516, 6.285, 6.368], [7.964, 9.275, 12.351], [1.323, 0.792, 12.052], [4.183, 9.732, 8.285], [8.894, 0.489, 10.336], [0.881, 2.665, 6.152], [4.234, 6.1, 6.23], [9.601, 8.618, 10.076], [5.027, 7.228, 12.423], [4.003, 9.187, 10.958], [2.24, 5.923, 10.081], [3.01, 3.944, 6.76], [10.464, 6.344, 6.908], [6.355, 4.455, 5.545], [4.367, 0.51, 7.323], [0.317, 7.969, 14.851], [1.98, 1.967, 11.126], [6.327, 6.376, 9.347], [2.219, 2.569, 7.071], [7.271, 3.165, 5.959], [1.235, 3.006, 10.109], [5.447, 7.722, 9.308], [9.401, 7.14, 5.902], [5.075, 1.674, 8.225], [5.578, 9.24, 17.293], [8.728, 9.614, 22.112], [3.591, 6.808, 18.887], [0.063, 9.466, 18.85], [5.228, 8.15, 20.718], [8.739, 5.378, 18.298], [1.728, 0.373, 20.532], [1.729, 2.899, 20.72], [6.978, 0.407, 22.487], [7.045, 7.896, 16.775], [3.137, 3.541, 15.048], [8.858, 1.531, 16.965], [6.977, 7.032, 21.008], [3.476, 5.658, 22.479], [3.764, 0.736, 16.233], [3.516, 2.785, 16.855], [1.728, 9.616, 22.113], [3.479, 8.466, 22.539], [8.726, 0.368, 20.528], [5.057, 0.462, 18.293], [6.985, 1.038, 18.833], [8.061, 6.121, 13.541], [-0.011, 1.576, 18.889], [6.997, 6.833, 18.782], [7.181, 2.723, 16.626], [3.478, 0.408, 22.483], [1.728, 8.148, 20.721], [3.326, 9.557, 18.457], [5.229, 5.624, 20.526], [1.691, 5.524, 18.346], [3.478, 1.783, 21.012], [8.728, 2.894, 20.723], [5.228, 4.367, 22.108], [6.975, 3.218, 22.538], [3.476, 7.034, 21.01], [-0.076, 2.843, 17.134], [6.977, 8.466, 22.535], [3.704, 8.066, 17.204], [3.42, 1.577, 18.917], [-0.021, 3.215, 22.538], [8.855, 4.045, 16.744], [5.229, 9.617, 22.112], [8.73, 8.145, 20.72], [-0.025, 5.656, 22.488], [8.863, 0.256, 18.486], [5.256, 6.707, 16.785], [8.731, 5.617, 20.527], [1.675, 0.247, 18.474], [1.722, 5.622, 20.529], [3.478, 3.217, 22.538], [0.058, 4.282, 18.64], [-0.098, 8.156, 17.251], [-0.023, 7.028, 21.013], [2.222, 6.074, 14.536], [5.326, 5.478, 18.435], [2.857, 8.624, 15.405], [-0.022, 8.465, 22.539], [6.977, 5.659, 22.479], [0.948, 9.916, 16.654], [1.728, 4.366, 22.111], [6.977, 1.78, 21.013], [-0.102, 6.78, 18.836], [3.523, 4.429, 18.064], [-0.022, 1.78, 21.012], [5.228, 2.9, 20.717], [0.305, 1.921, 15.164], [8.768, 3.145, 13.754], [8.473, 9.156, 17.424], [5.23, 0.374, 20.531], [8.728, 4.365, 22.112], [-0.024, 0.405, 22.483], [6.492, 4.158, 15.442], [8.947, 7.826, 13.595], [1.234, 4.492, 16.42], [5.355, 2.319, 17.4], [6.604, -0.117, 13.914], [7.157, 4.371, 13.673], [2.569, 8.135, 12.977], [2.05, 0.432, 15.309], [1.757, 7.163, 17.19], [1.75, 1.841, 17.097], [4.841, 9.593, 13.47], [0.802, 3.963, 13.751], [6.917, 4.268, 18.333]]}, "run_times": ["melt and quench of 2 cells with the learned potential PET-MAD, 64 runs (156 atoms): 1,876 to 5,556 s each on 4 vCPUs (AMD EPYC, Intel Xeon).", "r²SCAN relaxation, 128 runs (156 atoms): 100 to 693 s each on 16 vCPUs (AMD EPYC, Intel Xeon).", "HSE06 single point, 4 runs (156 atoms): 367 to 879 s each on 16 vCPUs (AMD EPYC, Intel Xeon)."]}